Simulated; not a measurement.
{"formula": "LuScNi4", "space_group": "F-43m", "property": "electric field gradients and quadrupole couplings", "method": {"name": "r²SCAN", "program": "our DFT code", "known_error": "In our tests on 74 crystals, 83 quadrupole couplings of various elements lay typically 10% from the measured ones, and within 25% four times in five, though small ones can be far off."}, "notes": ["The gradients are for atoms at rest. Vzz is the tensor's principal value of largest size. A coupling is the size of eQVzz/h, for the isotope's tabulated quadrupole moment Q (Stone, IAEA, INDC(NDS)-0833, 2021).", "Spin–orbit coupling is left out, which can move the gradients at and beside Lu. In our tests it moved some heavy elements' by next to nothing, and Bi's in Bi₂Se₃ by over half.", "The gradient at Ni is less sure than the known error says. In our repeats of gradients over 0.3 × 10²¹ V/m² that passed our other checks, our DFT code's and VASP's sizes differed by over a quarter at 17 of 48 sites of Ni and 12 of 44 of Ir, against 4% of all others."], "structure": {"cell": {"a": 6.926}, "sites": [["Lu", "4a", 0, 0, 0], ["Sc", "4c", 0.25, 0.25, 0.25], ["Ni", "16e", 0.6248, 0.6248, 0.6248]], "relaxed_in": "r²SCAN", "starting_structure": "a calculated one from the Alexandria database"}, "values": {"sites": {"Lu": {"Vzz_1e21_V_per_m2": 0.0}, "Sc": {"Vzz_1e21_V_per_m2": 0.0}, "Ni": {"Vzz_1e21_V_per_m2": -4.02, "asymmetry": 0.0, "Vzz_axis": "along ⟨111⟩", "isotope": "61Ni", "quadrupole_coupling_size_MHz": 15.7, "highest_NQR_line_MHz": 7.87}}}, "ground_state": {"method": "r²SCAN", "program": "our DFT code", "energy_above_hull_meV_per_atom": 1, "magnetic_order": "none"}, "notes_on_the_results": {"notes": ["Among the atoms of Ni, Vzz lies along 4 different directions.", "By Löwdin's projections, Ni's d orbitals hold 8.85 electrons, and dxy + dx²−y² − (dxz + dyz)/2 − dz² is +0.04, with z along the axis of Vzz. These counts move charge from anions to cations, so they compare only between sites with like neighbours, and to about 0.03 electron. A positive imbalance makes Vzz more positive, but uneven p orbitals, which aren't counted, often outweigh it."]}, "run_times": {"this_property": ["Our DFT code, r²SCAN single point with electric field gradients, 2 runs (6 atoms): 32 s (13×13×13 k-mesh) and 57 s (17×17×17 k-mesh) on 4 vCPUs (Intel Xeon).", "Our DFT code, r²SCAN single point (6 atoms, 10×10×10 k-mesh): 24 s on 4 vCPUs (Intel Xeon).", "Together these used 7.5 vCPU-minutes."]}}